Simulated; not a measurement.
{"formula": "Fe5Rh", "space_group": "C2/m", "property": "orbital make-up of the electronic states", "method": {"name": "r²SCAN, with Löwdin's projections of the states", "program": "our DFT code", "known_error": "In our tests on 61 crystals, our DFT code and VASP agreed within 0.05 eV on a centre and 1 point on a share nine times in ten, but another choice of orbitals often changes a share by 10 to 60% of itself, and typically moves a centre by 0.1 eV, or by 0.3 for an early metal's d and 0.7 for a metal's p."}, "notes": ["Our DFT code projects the states on free atoms' orbitals, made orthogonal by Löwdin's method, and our own script averages over energy, so counts and shares are approximate.", "A shell's centre is the mean energy of the middle 80% of its filled states, over all its element's atoms, and its marks are the means around their 10% and 90% points. Its count includes its share of the bonds, so a formally empty shell has one too.", "Energies are from the Fermi level, and states are counted down to −12 eV. A shell may have gaps between its marks, so its centre is a mean and needn't be a level. Weight in a distant band can pull a mark far out, and the centre too.", "Densities of states are of both spins, and are converged to about 5%, except beside narrow peaks and in dips. Those at the Fermi level are averaged over about 0.1 eV, so beside a steep edge they take in its tail.", "The rest of the states lies in shells that aren't named, such as most elements' outer s, or in no orbital, as between the atoms. Most metals' empty p shells aren't projected on, so their neighbours' counts and shares take in part of that weight.", "The remaining notes are on the crystal's structure and ground state.", "r²SCAN puts the magnetic metals Cr, Fe and Co too low in energy beside many of their compounds, so one that has been made can seem unstable, most of all where that element is among its competing phases.", "r²SCAN can give a metal moments that are too large, or that the real one lacks, and can choose the wrong order."], "caution": "The crystal's structure or ground state is in some doubt; see the notes after the results.", "values": {"filled_shells": {"Fe 3d": {"electrons_per_atom": 6.7, "centre_eV": -2.54, "lower_mark_eV": -4.6, "upper_mark_eV": -0.7}, "Rh 4d": {"electrons_per_atom": 8.4, "centre_eV": -3.02, "lower_mark_eV": -5.1, "upper_mark_eV": -1.0}}, "states_at_the_fermi_level_per_eV_per_atom": 0.44, "mean_states_per_eV_per_atom_in_ranges_from_the_fermi_level": {"−1.5 to 0 eV": 1.31, "−0.3 to 0 eV": 0.66, "0 to 0.3 eV": 0.33, "0 to 1.5 eV": 0.55}, "shares_at_the_fermi_level_percent": {"Fe 3d": 75, "Rh 4d": 8, "the rest": 18}, "states_at_the_fermi_level_per_eV_per_atom_of_its_element": {"Fe 3d": 0.39, "Rh 4d": 0.2}}, "structure": {"cell": {"a": 9.219, "b": 2.901, "c": 5.811, "beta": 108.53}, "sites": [["Fe", "2a", 0, 0, 0], ["Fe", "4i", 0.3316, 0, 0.6717], ["Fe", "4i", 0.332, 0, 0.1607], ["Rh", "2c", 0, 0, 0.5]], "relaxed_in": "r²SCAN", "starting_structure": "a calculated one from the Alexandria database"}, "ground_state": {"method": "r²SCAN", "program": "our DFT code", "energy_above_hull_meV_per_atom": 1, "magnetic_order": "ferromagnetic"}, "notes_on_the_results": {"notes": ["Within 1.5 eV of the Fermi level the density of states, per eV and atom and averaged over about 0.1 eV, is highest (1.81) at −1.25 eV. It stays above half of that from −2.88 to −0.33 eV, which reaches beyond those 1.5 eV. Within 1.5 eV of the Fermi level it is lowest (0.29) at +0.25 eV.", "The remaining notes are on the crystal's structure and ground state.", "The ground state leaves out spin–orbit coupling, which is strong on Rh, and can change or remove the moments, and with them the order and any gap."]}, "run_times": {"this_property": ["Our DFT code, r²SCAN single point with density of states (6 atoms, 1,183 k-points, 6,912-point k-mesh for the density of states, spin-polarised): 99 s on 16 vCPUs (AMD EPYC)."]}}